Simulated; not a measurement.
{"formula": "SrCa3F8", "space_group": "Pm-3m", "property": "phonon spectrum", "method": {"name": "harmonic phonons by finite displacements in r²SCAN", "program": "The DFT code for the forces and phonopy 4.13 for the interpolation, with our own scripts for the force constants and sums", "known_error": "In our tests of r²SCAN on insulators without moments, the highest optical frequency at Γ, without any longitudinal shift, was typically 1.3% from the measured one (91 crystals) and the entropy at 298 K 1.2% (62), with nine in ten within about 6 and 4%, but one soft polar mode was 30% too low."}, "notes": ["The force constants are from frozen waves at 10 distinct wavevectors, on a superlattice that is at least 22 Å across.", "The LO–TO splitting is from Born charges and ε∞ found by perturbation theory with r²SCAN.", "The optical frequencies at Γ are without the shift of the longitudinal modes.", "The sums over the modes are given whether or not the crystal survives to each temperature, and leave out anharmonicity and thermal expansion.", "An instability between the calculated wavevectors could be missed, as could a weak one to a uniform strain.", "The Debye temperature is that of a Debye spectrum with the same mean frequency, and can lie far from the usual one, which rests on the sound waves.", "The dispersion's lines are in the reciprocal axes of the conventional cell, and run from Γ up to the wave that doubles the primitive cell. At ζ = 0 the longitudinal modes have their shift for that direction.", "The remaining notes are on the crystal's structure and ground state.", "The gap of a halide in r²SCAN is typically 25 to 35% too narrow, by our tests."], "values": {"has_imaginary_modes": false, "highest_frequency_cm-1": 452, "optical_frequencies_at_gamma_cm-1": [120, 120, 157, 157, 157, 164, 164, 164, 188, 190, 190, 190, 202, 202, 202, 243, 243, 243, 297, 297, 297, 316, 316, 316, 319, 319, 319, 335, 335, 335, 378, 378, 398], "highest_longitudinal_frequency_at_gamma_cm-1": 452, "frequencies_at_zone_boundary_cm-1": {"X": [83, 83, 104, 104, 136, 150, 151, 179, 180, 196, 197, 199, 201, 201, 232, 232, 240, 240, 248, 253, 253, 258, 258, 270, 280, 280, 322, 322, 327, 327, 332, 347, 362, 374, 425, 434], "R": [109, 109, 109, 139, 139, 139, 142, 142, 235, 235, 235, 244, 244, 252, 252, 252, 263, 275, 275, 275, 275, 275, 284, 284, 284, 291, 291, 291, 323, 323, 323, 336, 336, 336, 336, 361], "M": [111, 120, 120, 143, 143, 144, 146, 146, 197, 212, 212, 230, 232, 233, 235, 235, 235, 249, 249, 260, 264, 266, 282, 282, 284, 290, 290, 292, 321, 324, 324, 344, 372, 372, 389, 391]}, "dispersion_cm-1": {"(ζ, 0, 0)": {"ζ = 0": [0, 0, 0, 120, 120, 157, 157, 157, 164, 164, 164, 188, 190, 190, 190, 202, 202, 202, 243, 243, 293, 297, 297, 316, 316, 316, 319, 319, 319, 333, 335, 335, 378, 378, 398, 452], "ζ = 1/4": [46, 46, 98, 126, 136, 136, 150, 159, 162, 181, 181, 193, 195, 207, 207, 207, 225, 225, 240, 240, 263, 282, 282, 304, 306, 306, 320, 320, 322, 331, 331, 339, 372, 382, 406, 446], "ζ = 1/2": [83, 83, 104, 104, 136, 150, 151, 179, 180, 196, 197, 199, 201, 201, 232, 232, 240, 240, 248, 253, 253, 258, 258, 270, 280, 280, 322, 322, 327, 327, 332, 347, 362, 374, 425, 434]}, "(ζ, ζ, 0)": {"ζ = 0": [0, 0, 0, 120, 120, 157, 157, 157, 164, 164, 164, 188, 190, 190, 190, 202, 202, 202, 243, 243, 293, 297, 297, 316, 316, 316, 319, 319, 319, 333, 335, 335, 378, 378, 398, 452], "ζ = 1/4": [66, 78, 121, 137, 145, 151, 151, 152, 166, 171, 185, 207, 214, 217, 218, 223, 226, 237, 238, 241, 263, 268, 270, 300, 306, 306, 309, 317, 321, 322, 333, 337, 370, 383, 399, 432], "ζ = 1/2": [111, 120, 120, 143, 143, 144, 146, 146, 197, 212, 212, 230, 232, 233, 235, 235, 235, 249, 249, 260, 264, 266, 282, 282, 284, 290, 290, 292, 321, 324, 324, 344, 372, 372, 389, 391]}, "(ζ, ζ, ζ)": {"ζ = 0": [0, 0, 0, 120, 120, 157, 157, 157, 164, 164, 164, 188, 190, 190, 190, 202, 202, 202, 243, 243, 293, 297, 297, 316, 316, 316, 319, 319, 319, 333, 335, 335, 378, 378, 398, 452], "ζ = 1/4": [86, 86, 137, 142, 142, 150, 170, 173, 173, 180, 180, 215, 217, 217, 219, 230, 230, 235, 246, 246, 266, 266, 281, 302, 308, 308, 308, 308, 308, 325, 325, 333, 372, 372, 391, 418], "ζ = 1/2": [109, 109, 109, 139, 139, 139, 142, 142, 235, 235, 235, 244, 244, 252, 252, 252, 263, 275, 275, 275, 275, 275, 284, 284, 284, 291, 291, 291, 323, 323, 323, 336, 336, 336, 336, 361]}}, "density_of_states": {"bin_width_cm-1": 25, "percent_of_modes": [0, 0, 1, 2, 4, 8, 8, 6, 9, 14, 9, 10, 12, 6, 4, 3, 2, 1, 0]}, "mean_frequency_cm-1": 246, "mean_frequency_by_element_cm-1": {"Sr": 163, "Ca": 221, "F": 266}, "debye_temperature_of_the_mean_frequency_K": 472, "widest_gap_cm-1": 0, "zero_point_energy_meV_per_atom": 45.7, "vibrational_free_energy_meV_per_atom": {"50 K": 46, "100 K": 44, "200 K": 33, "298 K": 13, "600 K": -91, "1000 K": -286}, "vibrational_entropy_J_per_K_mol_atoms": {"50 K": 1.0, "100 K": 5.3, "200 K": 15.7, "298 K": 24.0, "600 K": 40.3, "1000 K": 52.8}, "isochoric_heat_capacity_J_per_K_mol_atoms": {"50 K": 2.8, "100 K": 10.5, "200 K": 19.1, "298 K": 22.0, "600 K": 24.2, "1000 K": 24.7}, "isochoric_specific_heat_at_298_K_J_per_g_K": 0.734, "mean_on_site_force_constant_N_per_m": {"Sr": 168, "Ca": 129, "F": 86}, "rms_displacement_along_one_axis_at_298_K_Å": {"Sr": 0.077, "Ca": 0.082, "F": 0.097}, "rms_displacement_along_one_axis_at_0_K_Å": {"Sr": 0.038, "Ca": 0.047, "F": 0.062}}, "structure": {"cell": {"a": 5.531}, "sites": [["Sr", "1a", 0, 0, 0], ["Ca", "3c", 0, 0.5, 0.5], ["F", "8g", 0.2561, 0.2561, 0.2561]], "relaxed_in": "r²SCAN", "starting_structure": "a calculated one from the Alexandria database"}, "ground_state": {"method": "r²SCAN", "program": "dft", "energy_above_hull_meV_per_atom": 13, "magnetic_order": "none"}, "notes_on_the_results": {"notes": ["The zone's boundary is listed only where a wave doubles the cell. The softest mode there has 45% of its kinetic energy on Sr, 39% on F and 16% on Ca, and moves the atoms mostly across the wavevector. Sr moves furthest.", "The spectrum has no gap wider than 6 cm⁻¹."]}, "run_times": {"this_property": ["r²SCAN single point, 14 runs: from 7 s (12 atoms, 4×4×4 k-mesh) to 26 s (24 atoms, 32 k-points) on 4 vCPUs (AMD EPYC), summing to 4.5 min.", "r²SCAN single point, 30 runs (48 atoms, 16 k-points): 15 to 22 s each on 16 vCPUs (AMD EPYC), summing to 8.8 min.", "r²SCAN DFPT permittivity and Born charges with their ground state (12 atoms, 54 k-points, further k-points of its own for the field's response): 14 s on 4 vCPUs (AMD EPYC).", "phonopy, phonon spectrum and thermal properties from given force constants (12 atoms): 3 s on 4 vCPUs (AMD EPYC).", "phonopy, phonon density of states from given force constants (12 atoms): 5 s on 4 vCPUs (AMD EPYC).", "phonopy, phonon dispersion from given force constants (12 atoms): 3 s on 4 vCPUs (AMD EPYC).", "Together these used 2.7 vCPU-hours."]}}